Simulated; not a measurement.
{"formula": "Ba2Ca4Bi3F2", "space_group": "I4/mmm", "property": "plasma frequency and Fermi velocity", "method": {"name": "r²SCAN+rVV10", "program": "The DFT code and BoltzTraP2 26.3.1", "known_error": "In our tests on 28 metals, its plasma frequencies missed the measured ones by 13% in the median and were mostly too high, most of all in the magnets Fe and FeSn, at 1.7 and 2.6 times the measured."}, "notes": ["BoltzTraP2 interpolated the bands from 198 irreducible k-points. The sums over the Fermi surface are at 300 K, without spin–orbit coupling. The plasma frequency is Drude's, unscreened. All electrons are taken to have one mean free path λ, which isn't calculated. Correlations that make electrons heavier are left out.", "These are the figures of the magnetic order that is given, and can change much with that order.", "The remaining notes are on the crystal's structure and ground state.", "r²SCAN+rVV10 can give a metal moments that are too large, or that the real one lacks, and can choose the wrong order."], "caution": "The crystal's structure or ground state is in some doubt; see the notes after the results.", "structure": {"cell": {"a": 4.904, "c": 26.934}, "sites": [["Ba", "4e", 0, 0, 0.299], ["Ca", "8g", 0, 0.5, 0.0796], ["Bi", "2a", 0, 0, 0], ["Bi", "4e", 0, 0, 0.1619], ["F", "4e", 0, 0, 0.4158]], "relaxed_in": "r²SCAN+rVV10", "starting_structure": "a calculated one from the Alexandria database"}, "values": {"plasma_frequency_eV": 1.09, "rms_fermi_velocity_1e5_m_per_s": 2.07, "resistivity_times_mean_free_path_1e-16_ohm_m2": 93.4, "lowest_plasma_frequency_eV": 0.42, "highest_plasma_frequency_eV": 1.3, "resistivity_times_mean_free_path_along_best_axis_1e-16_ohm_m2": 66.0, "resistivity_times_mean_free_path_along_worst_axis_1e-16_ohm_m2": 550, "spin_polarisation_of_current_percent": 59}, "ground_state": {"method": "r²SCAN+rVV10", "program": "dft", "energy_above_hull_meV_per_atom": 54, "magnetic_order": "ferromagnetic", "kind_of_order_is_decided_in_this_method": false}, "notes_on_the_results": {"notes": ["The plasma frequency is 1.30 eV in the ab plane and 0.42 along c, with a root mean square of 1.09.", "The resistivity times λ is 66.0 × 10⁻¹⁶ Ω m² in the ab plane and 550 along c, with a harmonic mean of 93.4.", "The mean plasma frequency is 0.97 eV for the majority spin and 0.50 eV for the minority spin, which add in squares. In these sums the two spins have 0.28 and 0.03 states per eV and atom, with root-mean-square velocities of 1.94 and 2.98 × 10⁵ m/s. With one relaxation time, the current's spin polarisation is 59%, in favour of the majority spin.", "The remaining notes are on the crystal's structure and ground state.", "The magnetic order is undecided, since a rougher run with opposed spins, which are slight within the atomic spheres, ended near or below parallel spins and wasn't followed up."]}, "run_times": {"this_property": ["r²SCAN+rVV10 single point with band energies, 5 runs (11 atoms, 288 k-points, spin-polarised): from 20 s (bands at 35 k-points) to 71 s (bands at 320 k-points) on 16 vCPUs (AMD EPYC), summing to 3.9 min.", "BoltzTraP2, band interpolation and Boltzmann transport, 3 runs (11 atoms, 10 bands): from 2 s (35 irreducible k-points) to 2 s (198 irreducible k-points) on 4 vCPUs (Intel Xeon), summing to 6 s.", "Together these used 63 vCPU-minutes."]}}